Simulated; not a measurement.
{"formula": "RuRh5", "space_group": "Cmmm", "property": "plasma frequency and Fermi velocity", "method": {"name": "r²SCAN", "program": "The DFT code and BoltzTraP2 26.3.1", "known_error": "In our tests on 28 metals, its plasma frequencies missed the measured ones by 13% in the median and were mostly too high, most of all in the magnets Fe and FeSn, at 1.7 and 2.6 times the measured."}, "notes": ["BoltzTraP2 interpolated the bands from 7298 irreducible k-points. The sums over the Fermi surface are at 300 K, without spin–orbit coupling. The plasma frequency is Drude's, unscreened. All electrons are taken to have one mean free path λ, which isn't calculated. Correlations that make electrons heavier are left out."], "values": {"plasma_frequency_eV": 7.64, "rms_fermi_velocity_1e5_m_per_s": 5.36, "resistivity_times_mean_free_path_1e-16_ohm_m2": 4.82, "lowest_plasma_frequency_eV": 6.48, "highest_plasma_frequency_eV": 8.48, "resistivity_times_mean_free_path_along_best_axis_1e-16_ohm_m2": 4.03, "resistivity_times_mean_free_path_along_worst_axis_1e-16_ohm_m2": 6.52}, "structure": {"cell": {"a": 3.793, "b": 11.396, "c": 3.797}, "sites": [["Ru", "2a", 0, 0, 0], ["Rh", "2c", 0.5, 0, 0.5], ["Rh", "4i", 0, 0.3371, 0], ["Rh", "4j", 0, 0.1661, 0.5]], "relaxed_in": "r²SCAN", "starting_structure": "a calculated one from the Alexandria database"}, "ground_state": {"method": "r²SCAN", "program": "dft", "energy_above_hull_meV_per_atom": 13, "magnetic_order": "none"}, "notes_on_the_results": {"notes": ["The plasma frequency is 8.48 eV along c, 7.83 along a and 6.48 along b, with a root mean square of 7.64. On their own k-mesh, these sums have 1.07 states per eV and atom at the Fermi level.", "The resistivity times λ is 4.03 × 10⁻¹⁶ Ω m² along c, 4.52 along a and 6.52 along b, with a harmonic mean of 4.82."]}, "run_times": {"this_property": ["r²SCAN single point with band energies, 6 runs (6 atoms, 576 k-points): from 23 s (bands at 156 k-points) to 41 s (bands at 320 k-points) on 4 vCPUs, summing to 2.9 min.", "r²SCAN single point with band energies, 10 runs (6 atoms, 576 k-points): from 10 s (bands at 874 k-points) to 19 s (bands at 1,217 k-points) on 16 vCPUs (AMD EPYC), summing to 2.2 min.", "BoltzTraP2, band interpolation and Boltzmann transport, 4 runs (6 atoms, 12 bands): from 8 s (156 irreducible k-points) to 45 s (2,621 irreducible k-points) on 4 vCPUs (AMD EPYC), summing to 77 s.", "BoltzTraP2, band interpolation and Boltzmann transport (6 atoms, 12 bands, 7,298 irreducible k-points): 3.3 min on 32 vCPUs (AMD EPYC).", "Together these used 2.6 vCPU-hours."]}}